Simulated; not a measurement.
{"formula": "PbUO2(SeO3)2", "space_group": "Pmc2_1", "property": "point defect", "of": {"defect": "U on Pb's site", "site": ["Pb", "2a", 0, 0.0082, 0]}, "method": {"name": "r²SCAN supercell at one k-point, searched from several starting structures in PBEsol, corrected for its size, and set against HSE06's band edges", "program": "VASP 6.6.1, with our DFT code for the band edges and the permittivity, and pydefect 0.10.1 for the correction"}, "notes": ["The band edges are HSE06's, by our DFT code, 3.5 eV apart. Aligned by the mean electrostatic potential, HSE06's valence-band top lies 0.44 eV below r²SCAN's, and its conduction-band bottom 0.94 eV above r²SCAN's, whose gap is 2.16 eV with the supercell's settings. These values leave out spin–orbit coupling, which narrows the ground state's gap by 0.19 eV. Unless it is said below, a deep level stays put while those edges move, so its depth changes by that edge's shift.", "Each charge's spin was chosen at a k-point that splits degenerate levels, and in PBEsol unless another came close there, so a higher one may be the true one. Only the nearest neighbours are listed, so longer bonds may be left out.", "The remaining notes are on the crystal's structure and ground state.", "Where empty 5f levels set the gap, that in r²SCAN can be far narrower than a hybrid functional's, and we haven't tested it against measurement.", "With spin–orbit coupling a gap in r²SCAN is usually too narrow, so it needn't be nearer the real one than the gap without."], "caution": "Some of these results are doubtful; see the notes after them.", "values": {"stable_charges": null, "transition_levels": null, "formation_energy_with_fermi_level_at_valence_band_top_eV": null, "formation_energy_with_fermi_level_in_mid_gap_eV": null}, "structure": {"cell": {"a": 11.955, "b": 5.922, "c": 11.464}, "sites": [["Pb", "2a", 0, 0.0082, 0], ["Pb", "2b", 0.5, 0.4377, 0.2003], ["U", "4c", 0.2481, 0.5039, 0.4454], ["Se", "2a", 0, 0.3531, 0.2516], ["Se", "2b", 0.5, 0.1043, 0.9326], ["Se", "4c", 0.2677, 0.1391, 0.669], ["O", "2a", 0, 0.0893, 0.1995], ["O", "2b", 0.5, 0.1993, 0.7948], ["O", "4c", 0.1073, 0.3318, 0.3503], ["O", "4c", 0.1529, 0.3249, 0.0313], ["O", "4c", 0.1652, 0.1975, 0.5692], ["O", "4c", 0.2197, 0.2508, 0.7951], ["O", "4c", 0.3463, 0.3406, 0.3589], ["O", "4c", 0.3518, 0.3509, 0.6135], ["O", "4c", 0.3902, 0.245, 0.9969]], "relaxed_in": "r²SCAN", "starting_structure": "a measured one from the Crystallography Open Database"}, "ground_state": {"method": "r²SCAN", "program": "our DFT code", "energy_above_hull_meV_per_atom": 0, "magnetic_order": "none"}, "notes_on_the_results": {"notes": ["Charges from +4 to 0 were calculated, in a supercell of 96 atoms whose images lie 11.8 Å apart. There, at one mean-value k-point, away from Γ, VASP relaxed 21 defect structures with PBEsol, and then, with r²SCAN, the best at each charge that the defect held. A relaxation stops, often at its first step in the second functional, once it is predicted to gain under 4 meV more in the first or 8 meV in the second, and that gain is counted. One that runs out of steps may have up to 50 meV left. The size correction (after Kumagai and Oba) uses a static permittivity of 8.1 to 18.6 by axis. Of two sites it is on the one that is lowest at a charge of +4, by 0.91 eV in PBEsol. Its other charges were started only there, and on another site its levels may differ.", "The defect's levels aren't settled, since at a charge of +1 and 0 a run didn't finish or didn't settle.", "The study goes on without counting those runs of the defect, so none of the numbers below is settled. As the Fermi level rises through the gap, the defect's charge goes from +4 to +3, then +2, then +1, then 0. (+4/+3) lies 0.15 eV above the valence-band top and 3.40 eV below the conduction-band bottom. (+3/+2) lies 1.40 eV above the valence-band top and 2.15 eV below the conduction-band bottom. (+2/+1) lies 1.80 eV above the valence-band top and 1.75 eV below the conduction-band bottom. (+1/0) isn't settled: at a charge of 0, a state that holds its electron may be missing. It isn't known whether the defect can turn negative.", "At a charge of +4, it has 7 O at 2.05 to 2.48 Å, where Pb had 5 O at 2.34 to 2.64 Å, and lies 0.3 Å off the site, and 4 O atoms have moved 0.7 to 0.8 Å towards the defect's site. At a charge of +3, with one unpaired electron and 87% of the atoms' spin on one U, it has 5 O at 2.08 to 2.17 Å, where Pb had 5 O at 2.34 to 2.64 Å. At a charge of +2, with two unpaired electrons and 94% of the atoms' spin on one U, it has 7 O at 2.19 to 2.58 Å, where Pb had 5 O at 2.34 to 2.64 Å. At a charge of +1, with one unpaired electron and 92% of the atoms' spin on three U, it has 5 O at 2.01 to 2.25 Å, where Pb had 5 O at 2.34 to 2.64 Å, and 2 O atoms have moved 0.7 Å towards the defect's site.", "Formation energy, not settled: 1.24 eV with the Fermi level in mid-gap (−3.86 eV at the valence-band top and 2.84 eV or less at the conduction-band bottom), under the conditions of growth that favour the defect most, with chemical potentials, counted from the elements at 0 K, of −9.32 eV for U and −2.12 eV for Pb, in equilibrium with elemental Se, solid UO₂(SeO₃) from the Materials Project and solid U₃O₈. Under the conditions that favour it least, it costs 0.72 eV more. Where the energy is below zero, the defect would form until it had moved the Fermi level.", "At a charge of +1 the defect can capture a hole from the valence-band top, which frees 1.80 eV. Its luminescence isn't settled, since its levels aren't, so these numbers are only for information. The atoms then move, by 3.7 amu^½ Å in mass-weighted distance, and give 0.80 eV to phonons, so the emission peaks at 1.00 eV. Of that relaxation, 0.27 eV is the correction for the cell's size, mostly for the ions' polarisation beyond it. The motion and its forces are only those within the cell. By the forces that set off that motion, the phonons' mean energy is 65 meV, and so the Huang–Rhys factor is 12. That makes the band 0.53 eV wide at half its height in the cold, and 0.58 eV at 300 K. The two states' parabolas cross 0.31 eV up, which is the classical barrier to capture without light. Any error in HSE06's gap passes into these energies.", "At a charge of +1 and 0 at least one starting structure didn't settle, or rearranged the whole cell, and is left out. Where U has a partly filled d or f shell, its levels are less sure, since r²SCAN misplaces such a shell. Much of the conduction-band bottom lies on U, whose 5f levels r²SCAN misplaces, so the defect's levels are less sure than usual. That near the valence-band top, and at so high a charge, (+4/+3) may not lie in the gap at all, given the error of the correction for the cell's size.", "These further numbers aren't settled. By r²SCAN's own states, at +4, +3, +2, +1 and 0, (+1/0) lies 0.48 eV inside the conduction band.", "The remaining notes are on the crystal's structure and ground state.", "The ground state's band edges weren't searched for again with spin–orbit coupling, so its gap with that may be too wide."], "on_the_method": {"known_error": "This sort of defect wasn't checked systematically, but donors' levels deeper than 0.1 eV were 0.4 eV from measured ones on average, and anion vacancies' 0.6 eV; formation energies were 0.5 eV off for Schottky and Frenkel pairs, nearly all in halides, and a like calculation of neutral oxygen vacancies was 0.8 eV off."}}, "run_times": {"this_property": ["Our DFT code, r²SCAN single point (48 atoms, 12 k-points): 48 s on 4 vCPUs (AMD EPYC).", "Our DFT code, HSE06 single point (48 atoms, 8 k-points): 4.3 min on 32 vCPUs (AMD EPYC).", "Our DFT code, r²SCAN single point with band energies (48 atoms, 45 k-points, bands at 4 k-points): 28 s on 16 vCPUs (AMD EPYC).", "Our DFT code, r²SCAN DFPT Γ-point phonons, permittivity and Born charges with their ground state (48 atoms, 24 k-points, 96-point k-mesh for the field's response in a reduced basis): 5.6 h on 16 vCPUs (AMD EPYC).", "pydefect, finite-size charge corrections, 19 runs: 2 to 4 s each on 4 vCPUs, summing to 51 s.", "Its runs, timed or not, include those on the perfect crystal, and any on an element, but not those behind its hull of competing phases."]}}